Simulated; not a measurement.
{"material": "amorphous SiO₂/largely crystalline HfO₂ with an oxide layer of Pr", "family": "dipole layers between amorphous silica and largely crystalline hafnia", "design": {"dopant": "Pr", "codopant": null, "share": 50}, "added_cations_1e14_per_cm2": {"Pr": 7.26}, "method": "Learned potentials made this structure. NEP89 quenched the two films, and PET-MAD relaxed them, and then, with every mass set to 25 u, melted the middle of the stack at 5000 K, held it at 3200 K for 4.5 ps, cooled it to 1400 K in 9 ps and then to 100 K, and relaxed it. r²SCAN in our DFT code at 500 eV (PAW, Γ point, dipole correction) then relaxed it for up to 12 steps, towards 0.12 eV/Å. Atoms tagged 0 stayed where the potentials put them, and those tagged 2 moved as one body. The undoped stacks' and crystalline oxides' values were calculated beforehand in our DFT code, with the same PAW files. A threshold shift is the vacuum step of a blank, which is the same stack with a layer of HfO₂, less this stack's. The learned potential is poor for open 4f shells, so it melted La in place of Pr, and only the DFT relaxation tells the two apart. There Pr is trivalent, with its 4f electrons held in the core, so their levels are left out of the gap.", "check_against_measurements": "This method missed its check: for six elements, differences between mean shifts were 0.32 V off, where 0.25 was allowed and predicting no change gives 0.44. That supports a large change's direction, and not its size. The other quantities are unchecked. No measured shift was compared for Pr.", "limits": "There is no silicon channel, gate metal or fixed charge, and the layer was put at the interface by hand. The potentials have no explicit long-range electrostatics. PET-MAD's energies favour large dipoles more than r²SCAN's do, so it probably exaggerates differences between layers. The slab's free faces can set its gap. The melt's height is fixed by an assumed volume for each oxide, which the added thickness mostly repeats.", "note": "This is one small glass. Its step scatters from glass to glass by 0.6 to 1.2 V, depending on the layer, so only the mean of many is a prediction. A state's shares are as our DFT code divides it among the atoms, and another division would give other shares.", "caution": "Some of these results are doubtful; see the notes after them.", "zero_of_the_shifts": "The blank only adds HfO₂ to HfO₂, which should shift nothing, yet its vacuum step lies 0.26 ± 0.05 V from that of the stack with no layer, for an unknown cause. So the zero of these shifts is unsure by about that much, and those from the blank were mostly more negative than the measured ones.", "threshold_shift_of_all_cells_V": {"mean": -0.682, "standard_error": 0.071, "cells": 128, "mean_from_the_stack_with_no_layer": -0.417}, "r2SCAN": {"vacuum_step_hafnia_less_silica_eV": -0.451, "slab_gap_eV": 4.146, "highest_filled_state_shares": {"Si": 0.02, "O": 0.95, "Hf": 0.01, "Pr": 0.02}, "lowest_empty_state_shares": {"Si": 0.11, "O": 0.64, "Hf": 0.11, "Pr": 0.14}, "threshold_shift_V": -1.415, "largest_force_left_eV_per_angstrom": 0.116, "dopants": {"Pr": {"effective_coordination_number": 5.4, "oxygen_bond_angstrom": 2.421, "share_of_its_oxygens_on_Si": 0.61, "share_of_its_oxygens_on_Hf": 0.42}}, "Si_O_Si_bridges": 39, "oxygens_on_one_Si": 18, "O_O_bonds": 0}, "structure_from_the_learned_potentials": {"cell_angstrom": [10.5, 10.5, 30.0], "elements": "Si O O O O Si O Si O O O O O O O O Si O O O O Si Si O Si Si Si Si O O O O O O O O O Si O O O Si Si O O O Si O Si Si Si Si O O Si O O O O O O O Si Si O O Si Si O Si O O O O O O O Hf O O O O O O Hf Hf Hf Hf Hf Hf Hf O O Hf Hf Hf Hf Hf Hf Hf Hf Hf Hf O O O O O Hf O O O Hf O O Hf O O O O O O O O O O O O O Hf O O Hf O O O O O Hf O O O O O O Pr Pr Pr O O Pr O O O O Pr Pr Pr O O O Pr O O", "tags": "00000110011001011111111110001000100000011011111001110100100101001111111022111212111212111222212111111221221221112122111222122212221122221112211211111111111111111111", "positions_angstrom": [[9.438, 1.567, 7.586], [3.667, 6.087, 7.745], [10.252, 8.343, 5.966], [7.912, 2.169, 7.739], [0.241, 3.894, 8.867], [4.239, 1.425, 13.127], [3.826, 8.701, 18.804], [0.986, 3.529, 7.494], [6.335, 0.138, 7.5], [7.601, 4.29, 13.471], [6.64, 0.45, 11.274], [3.45, 8.221, 9.269], [4.907, 9.695, 5.609], [1.179, 2.152, 11.11], [9.073, 8.654, 8.465], [3.526, 6.032, 11.978], [2.02, 5.441, 12.13], [9.093, 7.065, 17.197], [1.132, 5.412, 10.776], [1.13, 2.068, 16.184], [7.576, 9.502, 13.237], [6.471, 7.178, 10.864], [0.088, 3.039, 15.367], [4.758, 2.508, 14.185], [10.277, 5.019, 9.952], [6.342, 1.71, 7.856], [2.511, 9.424, 8.679], [1.383, 8.343, 6.169], [4.9, 10.403, 13.108], [2.467, 2.821, 7.616], [5.47, 8.047, 7.549], [5.261, 2.635, 7.04], [9.092, 2.898, 16.001], [9.355, 0.16, 6.805], [1.267, 4.969, 6.82], [10.402, 2.577, 6.73], [9.43, 6.233, 9.206], [3.481, 10.419, 6.02], [10.253, 1.352, 8.98], [1.802, 10.327, 9.833], [5.485, 6.637, 9.706], [2.72, 5.62, 6.499], [4.491, 6.542, 15.726], [9.253, 4.478, 11.128], [5.783, 1.923, 9.337], [5.677, 8.353, 11.738], [1.488, 2.461, 12.667], [7.583, 8.795, 6.22], [6.082, 9.27, 6.685], [6.084, 1.91, 10.885], [6.316, 9.79, 12.372], [9.297, 7.751, 9.768], [2.229, 6.995, 5.735], [10.131, 0.184, 11.429], [9.071, 9.065, 6.876], [2.196, 9.582, 5.45], [0.287, 2.556, 13.759], [1.453, 8.596, 7.775], [3.56, 4.339, 5.832], [7.831, 7.92, 10.504], [3.37, 10.364, 7.661], [10.404, 8.017, 10.864], [4.518, 7.212, 8.558], [3.714, 2.834, 6.519], [4.361, 7.741, 14.626], [1.38, 6.428, 13.263], [8.991, 8.325, 16.136], [7.85, 4.421, 11.914], [2.266, 3.914, 12.714], [0.539, 0.838, 10.317], [4.682, 2.137, 11.704], [3.457, 1.497, 5.589], [0.252, 9.727, 22.523], [3.756, 1.953, 22.731], [0.189, 8.208, 19.109], [0.492, 4.623, 15.506], [3.781, 0.897, 18.821], [7.254, 0.48, 24.112], [5.485, 3.308, 20.741], [7.25, 9.726, 22.525], [3.579, 3.357, 18.819], [9.158, 5.7, 20.192], [2.038, 3.311, 20.932], [5.502, 6.887, 24.543], [7.292, 4.561, 20.38], [3.754, 0.479, 24.111], [8.802, 7.34, 19.143], [7.238, 9.982, 20.339], [2.127, 7.406, 18.988], [2.003, 8.318, 23.008], [9.003, 3.071, 23.028], [9.001, 4.445, 24.497], [2.004, 1.63, 24.547], [1.115, 6.476, 15.326], [5.503, 8.317, 23.007], [0.291, 9.818, 20.372], [2.041, 1.931, 19.36], [5.566, 2.094, 19.031], [5.452, 7.187, 19.206], [3.696, 4.691, 20.359], [3.828, 9.987, 20.42], [7.252, 5.737, 24.122], [3.752, 5.738, 24.122], [5.46, 8.549, 20.843], [9.002, 6.886, 24.543], [5.501, 9.692, 24.475], [5.147, 7.232, 17.043], [2.001, 4.445, 24.496], [5.504, 3.069, 23.028], [2.115, 8.534, 20.784], [5.573, 0.623, 20.624], [9.057, 0.415, 20.096], [0.252, 5.736, 24.121], [1.692, 7.574, 16.949], [3.751, 4.477, 22.542], [0.254, 0.48, 24.111], [8.896, 8.539, 20.886], [5.632, 2.83, 17.055], [3.089, 5.675, 15.63], [0.252, 4.478, 22.541], [5.502, 4.445, 24.496], [7.253, 4.479, 22.541], [2.029, 0.574, 20.819], [0.253, 1.956, 22.732], [9.006, 9.69, 24.476], [2.002, 6.886, 24.541], [7.124, 8.528, 18.881], [3.753, 7.201, 22.726], [0.252, 7.2, 22.724], [9.003, 8.316, 23.008], [1.639, 5.734, 20.073], [7.39, 3.264, 18.834], [2.005, 3.069, 23.028], [9.004, 1.629, 24.549], [7.252, 7.2, 22.725], [7.255, 1.955, 22.733], [9.876, 7.597, 14.924], [7.454, 8.677, 15.848], [0.165, 4.34, 20.444], [5.506, 1.63, 24.55], [2.004, 9.692, 24.476], [3.739, 6.108, 18.906], [7.102, 5.925, 18.734], [3.748, 9.726, 22.523], [5.492, 5.777, 20.668], [5.632, 9.632, 16.677], [7.308, 4.464, 16.683], [9.832, 8.996, 12.872], [8.943, 3.337, 20.988], [6.844, 0.574, 18.408], [9.211, 1.391, 17.961], [6.976, 3.206, 11.232], [3.749, 0.475, 15.999], [6.866, 5.789, 11.629], [5.569, 5.358, 15.279], [3.562, 2.813, 16.247], [5.161, 4.611, 13.159], [1.642, 10.015, 16.274], [0.855, 0.377, 18.599], [0.361, 3.058, 18.913], [9.729, 9.734, 16.549], [3.159, 8.363, 12.806], [2.611, 1.341, 13.16], [1.549, 9.065, 14.118]]}, "structure_after_r2SCAN": {"cell_angstrom": [10.5, 10.5, 30.0], "elements": "Si O O O O Si O Si O O O O O O O O Si O O O O Si Si O Si Si Si Si O O O O O O O O O Si O O O Si Si O O O Si O Si Si Si Si O O Si O O O O O O O Si Si O O Si Si O Si O O O O O O O Hf O O O O O O Hf Hf Hf Hf Hf Hf Hf O O Hf Hf Hf Hf Hf Hf Hf Hf Hf Hf O O O O O Hf O O O Hf O O Hf O O O O O O O O O O O O O Hf O O Hf O O O O O Hf O O O O O O Pr Pr Pr O O Pr O O O O Pr Pr Pr O O O Pr O O", "tags": "00000110011001011111111110001000100000011011111001110100100101001111111022111212111212111222212111111221221221112122111222122212221122221112211211111111111111111111", "positions_angstrom": [[9.438, 1.567, 7.586], [3.667, 6.087, 7.745], [10.252, 8.343, 5.966], [7.912, 2.169, 7.739], [0.241, 3.894, 8.867], [4.167, 1.224, 13.054], [3.601, 8.102, 18.664], [0.986, 3.529, 7.494], [6.335, 0.138, 7.5], [7.602, 4.174, 13.483], [6.522, 0.253, 11.153], [3.45, 8.221, 9.269], [4.907, 9.695, 5.609], [1.156, 2.086, 11.066], [9.073, 8.654, 8.465], [3.522, 5.832, 11.951], [2.01, 5.273, 12.135], [8.934, 6.555, 16.971], [1.101, 5.342, 10.801], [0.961, 1.551, 16.086], [7.51, 9.493, 13.223], [6.444, 7.035, 10.862], [-0.066, 2.582, 15.328], [4.713, 2.26, 14.137], [10.247, 4.998, 9.954], [6.342, 1.71, 7.856], [2.511, 9.424, 8.679], [1.383, 8.343, 6.169], [4.79, 10.196, 12.997], [2.467, 2.821, 7.616], [5.47, 8.047, 7.549], [5.261, 2.635, 7.04], [8.924, 2.376, 15.89], [9.355, 0.16, 6.805], [1.267, 4.969, 6.82], [10.402, 2.577, 6.73], [9.43, 6.233, 9.206], [3.481, 10.419, 6.02], [10.253, 1.352, 8.98], [1.781, 10.301, 9.821], [5.463, 6.561, 9.674], [2.72, 5.62, 6.499], [4.309, 6.05, 15.644], [9.202, 4.398, 11.083], [5.771, 1.922, 9.327], [5.641, 8.167, 11.77], [1.423, 2.294, 12.636], [7.583, 8.795, 6.22], [6.082, 9.27, 6.685], [6.054, 1.766, 10.868], [6.254, 9.639, 12.324], [9.254, 7.735, 9.774], [2.229, 6.995, 5.735], [10.06, 0.131, 11.384], [9.071, 9.065, 6.876], [2.196, 9.582, 5.45], [0.193, 2.289, 13.69], [1.453, 8.596, 7.775], [3.56, 4.339, 5.832], [7.767, 7.828, 10.473], [3.37, 10.364, 7.661], [10.337, 7.97, 10.897], [4.518, 7.212, 8.558], [3.714, 2.834, 6.519], [4.198, 7.361, 14.66], [1.4, 6.237, 13.294], [8.793, 7.841, 15.928], [7.839, 4.293, 11.928], [2.206, 3.745, 12.725], [0.497, 0.778, 10.307], [4.632, 1.986, 11.659], [3.457, 1.497, 5.589], [0.022, 9.056, 22.346], [3.526, 1.282, 22.554], [-0.027, 7.568, 18.963], [0.332, 4.152, 15.557], [3.561, 0.285, 18.693], [7.024, -0.19, 23.935], [5.254, 2.649, 20.529], [7.02, 9.056, 22.348], [3.298, 2.754, 18.596], [8.954, 5.048, 19.945], [1.821, 2.66, 20.755], [5.272, 6.217, 24.366], [7.095, 3.901, 20.192], [3.524, -0.191, 23.933], [8.588, 6.715, 18.932], [7.023, 9.329, 20.18], [1.921, 6.8, 18.864], [1.773, 7.648, 22.83], [8.773, 2.401, 22.85], [8.771, 3.775, 24.32], [1.774, 0.96, 24.37], [0.911, 6.001, 15.284], [5.273, 7.647, 22.83], [0.056, 9.186, 20.204], [1.804, 1.302, 19.188], [5.362, 1.462, 18.83], [5.246, 6.547, 19.076], [3.467, 4.042, 20.173], [3.61, 9.373, 20.267], [7.022, 5.067, 23.945], [3.522, 5.067, 23.944], [5.241, 7.903, 20.686], [8.772, 6.216, 24.366], [5.271, 9.021, 24.297], [4.956, 6.683, 16.976], [1.771, 3.775, 24.319], [5.274, 2.399, 22.851], [1.892, 7.89, 20.629], [5.375, -0.024, 20.444], [8.825, -0.23, 19.945], [0.022, 5.066, 23.943], [1.52, 7.129, 16.809], [3.521, 3.807, 22.365], [0.024, -0.19, 23.934], [8.654, 7.871, 20.7], [5.429, 2.316, 16.934], [2.916, 5.196, 15.534], [0.022, 3.808, 22.364], [5.272, 3.775, 24.319], [7.023, 3.809, 22.364], [1.785, -0.068, 20.647], [0.023, 1.285, 22.555], [8.776, 9.02, 24.298], [1.772, 6.216, 24.364], [6.901, 7.899, 18.702], [3.523, 6.53, 22.549], [0.022, 6.53, 22.547], [8.773, 7.646, 22.831], [1.426, 5.093, 19.907], [7.234, 2.604, 18.661], [1.775, 2.399, 22.85], [8.774, 0.959, 24.372], [7.022, 6.53, 22.548], [7.025, 1.285, 22.556], [9.774, 7.222, 14.725], [7.25, 8.111, 15.625], [-0.056, 3.709, 20.274], [5.276, 0.959, 24.373], [1.774, 9.022, 24.299], [3.522, 5.498, 18.767], [6.899, 5.29, 18.537], [3.518, 9.055, 22.346], [5.291, 5.108, 20.495], [5.423, 9.019, 16.586], [7.106, 3.875, 16.524], [9.766, 8.946, 12.887], [8.725, 2.701, 20.821], [6.628, -0.053, 18.195], [8.981, 0.793, 17.809], [6.953, 3.03, 11.317], [3.605, 0.002, 15.864], [6.82, 5.626, 11.592], [5.411, 4.922, 15.16], [3.351, 2.346, 16.097], [5.109, 4.318, 13.01], [1.494, 9.553, 16.202], [0.612, -0.246, 18.434], [0.113, 2.419, 18.756], [9.488, 9.273, 16.363], [3.137, 8.134, 12.86], [2.549, 1.181, 13.105], [1.396, 9.024, 13.937]]}, "notes_on_the_results": {"known_limit": "Where our DFT code holds a lanthanide's 4f shell in the core, it uses pslibrary's PAW files with an added f projector. That projector was set by agreement with VASP, so a repeat in VASP isn't wholly independent. "}, "run_times": ["melt and quench of 2 cells with the learned potential PET-MAD, 64 runs (164 atoms): 1,977 to 4,476 s each on 4 vCPUs (AMD EPYC, Intel Xeon).", "r²SCAN relaxation in our DFT code, 128 runs (164 atoms): 141 to 1,120 s each on 16 vCPUs (AMD EPYC, Intel Xeon).", "HSE06 single point in our DFT code, 4 runs (164 atoms): 504 to 854 s each on 16 vCPUs (AMD EPYC, Intel Xeon)."]}